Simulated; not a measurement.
{"formula": "Rb2PbHgO4", "space_group": "C2", "property": "Bader charges", "method": {"name": "r²SCAN, with Bader's analysis of the density", "program": "our DFT code", "known_error": "In our tests on over 100 crystals, our DFT code's and VASP's mean charges of an element differed by 0.01 e in the median, and by about 0.3 e at most, in perchlorates, where our DFT code's match a calculation with all the electrons."}, "notes": ["A Bader charge is not an oxidation state: in a salt it's usually smaller, and in an alloy it also counts how the atoms share the space.", "Our own script averages the atoms' charges, and gives any maximum of the density on a bond between two like atoms of a non-metal or metalloid to those atoms.", "The values leave out spin–orbit coupling.", "The remaining notes are on the crystal's structure and ground state.", "The gap in r²SCAN is typically 20 to 30% too narrow, by our tests."], "structure": {"cell": {"a": 8.368, "b": 7.95, "c": 6.21, "beta": 130.17}, "sites": [["Rb", "2a", 0, 0, 0], ["Rb", "2b", 0, 0.2308, 0.5], ["Pb", "2a", 0, 0.5201, 0], ["Hg", "2b", 0, 0.717, 0.5], ["O", "4c", 0.1576, 0.6938, 0.9242], ["O", "4c", 0.2275, 0.4342, 0.3958]], "relaxed_in": "r²SCAN", "starting_structure": "a calculated one from the Alexandria database"}, "values": {"mean_charges_e": {"Rb": 0.85, "Pb": 1.84, "Hg": 0.93, "O": -1.12}, "mean_basin_volumes_Å3": {"Rb": 24.8, "Pb": 19.3, "Hg": 22.6, "O": 16.6}}, "ground_state": {"method": "r²SCAN", "program": "our DFT code", "energy_above_hull_meV_per_atom": 35, "magnetic_order": "none"}, "run_times": {"this_property": ["Our DFT code, r²SCAN single point with Bader charges (8 atoms, 245 k-points): 29 s on 4 vCPUs (Intel Xeon)."]}}